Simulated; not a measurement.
{"formula": "MgNbIrZn", "space_group": "F-43m", "property": "band gap under pressure", "method": {"name": "r²SCAN, from cells of slightly less and more volume with the shape and atoms relaxed, at 0 K", "program": "dft", "known_error": "In our tests of r²SCAN on nine mostly stiff crystals without moments, the gap's dE/d ln V was on average 1.0 eV from the measured one and its dE/dP 7 meV per GPa, though a soft crystal's error per GPa can be many times that."}, "notes": ["The slopes leave out spin–orbit coupling, which can change them.", "The remaining notes are on the crystal's structure and ground state.", "In an intermetallic compound, boride, carbide or silicide of a transition metal, the gap in r²SCAN can be too wide as well as too narrow."], "values": {"gap_slope_with_pressure_meV_per_GPa": 7.1, "gap_slope_with_log_volume_eV": -1.19, "least_direct_gap_slope_with_log_volume_eV": -1.62, "hydrostatic_bulk_modulus_GPa": 168}, "structure": {"cell": {"a": 6.298}, "sites": [["Mg", "4a", 0, 0, 0], ["Nb", "4b", 0.5, 0.5, 0.5], ["Ir", "4c", 0.25, 0.25, 0.25], ["Zn", "4d", 0.75, 0.75, 0.75]], "relaxed_in": "r²SCAN", "starting_structure": "a calculated one from the Open Quantum Materials Database"}, "ground_state": {"method": "r²SCAN", "program": "dft", "energy_above_hull_meV_per_atom": 50, "band_gap_eV": 0.18, "band_gap_with_spin_orbit_eV": 0.16, "magnetic_order": "none"}, "notes_on_the_results": {"notes": ["With 1% less and more volume (steps of 0.01 in ln V), and the shape and atoms relaxed, the pressure changes by +1.72 and −1.64 GPa, which is a bulk modulus of 168 GPa.", "The r²SCAN gap changes by +12 meV when squeezed and by −12 meV when stretched, so dE/d ln V is −1.19 eV and dE/dP is 7.1 meV per GPa.", "The least direct gap changes by +16 meV when squeezed and by −16 meV when stretched, so its dE/d ln V is −1.62 eV and its dE/dP is 9.6 meV per GPa."]}, "run_times": {"this_property": ["r²SCAN relaxation in a fixed cell, 3 runs (4 atoms, 9×9×9 k-mesh, 1 step): 7 to 8 s each on 4 vCPUs (Intel Xeon), summing to 23 s.", "r²SCAN single point with band energies, 3 runs (4 atoms, 7×7×7 k-mesh, bands at 74 k-points): 9 s each on 4 vCPUs (Intel Xeon), summing to 27 s.", "Together these used 3.3 vCPU-minutes."]}}